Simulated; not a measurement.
{"formula": "NaCuInCl6", "space_group": "C2", "property": "refractive index and optical absorption", "method": {"name": "r²SCAN+rVV10 by independent particles, moved to HSE06's gap, without excitons, local fields, phonons or spin–orbit coupling", "program": "dft", "known_error": "We have no test on magnets, and in our tests on 54 other crystals with direct gaps over 1.2 eV, it missed the refractive index measured below the gap by 3% on average."}, "notes": ["Spin–orbit coupling, which is left out, may change the gap and this spectrum.", "The onsets share the error of HSE06's gap. In our tests on 44 magnetic insulators of 3d metals, HSE06 missed the measured gap, mostly an edge of absorption, by 0.7 eV on average, and was usually too wide.", "The remaining notes are on the crystal's structure and ground state.", "Without a U, the gap in r²SCAN+rVV10 of a compound with moments on an open d shell can be several times too narrow.", "r²SCAN+rVV10 can choose the wrong magnetic order, or give one to a crystal that really has none."], "caution": "Some of these results are doubtful; see the notes after them.", "values": {"refractive_index_at_long_wavelengths": 1.78, "electronic_permittivity": 3.18, "refractive_index_at_589_nm": 1.82, "refractive_index_at_589_nm_by_polarisation": {"at 42° from a": 1.73, "at 46° from c": 1.85, "along b": 1.88}, "birefringence_at_long_wavelengths": 0.122, "birefringence_at_589_nm": 0.149, "abbe_number": 24, "onset_of_direct_absorption_at_1_per_μm_eV": 2.97, "onset_above_band_gap_eV": 0.06, "onset_of_direct_absorption_at_10_per_μm_eV": 4.26, "direct_absorption_at_589_nm_per_μm": 0, "efficiency_of_an_ideal_solar_cell_0.5_μm_thick_by_direct_absorption_percent": 2.9}, "structure": {"cell": {"a": 6.59, "b": 10.591, "c": 6.075, "beta": 93.54}, "sites": [["Na", "2a", 0, 0, 0], ["Cu", "2b", 0, 0.3263, 0.5], ["In", "2b", 0, 0.6696, 0.5], ["Cl", "4c", 0.134, 0.4837, 0.732], ["Cl", "4c", 0.172, 0.1741, 0.7127], ["Cl", "4c", 0.1772, 0.8174, 0.7548]], "relaxed_in": "r²SCAN+rVV10", "starting_structure": "a calculated one from the Alexandria database"}, "ground_state": {"method": "r²SCAN+rVV10", "program": "dft", "energy_above_hull_meV_per_atom": 19, "magnetic_order": "antiferromagnetic", "kind_of_order_is_decided_in_this_method": false}, "notes_on_the_results": {"notes": ["Every transition is moved up by 2.01 eV, which makes the least direct gap 2.91 eV, as in HSE06. That is also its band gap.", "The transition across r²SCAN+rVV10's least direct gap is forbidden or nearly so: its Kane energy 2|p|²/m is under 0.01 eV. No transition at that point up to 3.0 eV higher has a mean Kane energy of 1 eV.", "Some polarisation reaches 1 per μm at 2.91 eV, and each has done so by 3.33 eV. But they don't all reach it at once until 4.03 eV.", "Up to 10 eV, the mean ε₂, smoothed by 0.1 eV, has peaks of 0.81 at 4.2 eV, 1.3 at 5.2 eV, 1.3 at 6.1 eV and 1.8 at 8.0 eV.", "Sunlight (AM1.5G) offers 2.4 mA/cm² above the band gap of 2.91 eV, of which a film 500 nm thick on a mirror, with no reflection at its front, absorbs 1.2. With only the radiative loss of a perfect absorber with that gap, a film's efficiency would be 2.9%. That is as uncertain as the absorption near the edge.", "The shift exceeds the gap that it corrects, so the strength of the absorption near the edge is uncertain. Where that absorption is strong, the index is uncertain too, even at long wavelengths. In a magnet one shift for all transitions is crude, and those within an ion's own shell, which colour many such crystals, are missing.", "The remaining notes are on the crystal's structure and ground state.", "The crystal's relaxation began in space group P312 with 9 atoms in the primitive cell, and didn't keep that symmetry.", "The magnetic order is undecided, since the lowest states are too close to rank with confidence.", "The gap depends on the order: in r²SCAN+rVV10 and on the same k-points, another state, with a net moment of 1.0 μB per formula unit, has a gap that is 0.07 eV narrower."]}, "run_times": {"this_property": ["HSE06 single point with band energies (18 atoms, 18 k-points, bands at 9 k-points, spin-polarised): 71 s on 16 vCPUs (Intel Xeon).", "r²SCAN+rVV10 single point with independent-particle optics (18 atoms, 90 k-points, 45-point k-mesh for the optics, 162 bands, k·p interpolation between the k-points, spin-polarised): 1.9 min on 16 vCPUs (Intel Xeon).", "r²SCAN+rVV10 single point with independent-particle optics (18 atoms, 90 k-points, 1 k-point for the optics, 27 empty bands, spin-polarised): 73 s on 16 vCPUs (Intel Xeon).", "Together these used 68 vCPU-minutes."]}}